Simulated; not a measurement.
{"formula": "Bi2ScAlO6", "space_group": "P2_1/c", "property": "spin–orbit splittings at the band edges", "method": {"name": "r²SCAN with spin–orbit coupling", "program": "dft", "known_error": "In our tests on 11 semiconductors with no atom heavier than tellurium, r²SCAN's split-off energies were typically 5% under the measured ones (in Carrier and Wei, arXiv:cond-mat/0403409), while its gaps are usually too narrow, and its spin splittings have had only one test against measurement (Sakano et al., arXiv:1205.3005)."}, "notes": ["The bands, and so the gap, were made self-consistent with spin–orbit coupling, with no atom moved.", "The crystal has an inversion, which with time reversal keeps every level twofold, so no band's spins are split.", "Coordinates of k are in the reciprocal axes of the conventional cell.", "The remaining notes are on the crystal's structure and ground state.", "With spin–orbit coupling a gap in r²SCAN is usually too narrow, so it needn't be nearer the real one than the gap without."], "values": {"r²SCAN_gap_without_the_coupling_eV": 3.11, "r²SCAN_gap_with_the_coupling_eV": 2.53, "valence_top_at": "near k = (0, 0.33, 0)", "conduction_bottom_at": "Γ", "valence_spin_splitting_meV": 0, "valence_spin_splitting_coefficient_α_eV_Å": 0, "conduction_spin_splitting_meV": 0, "conduction_spin_splitting_coefficient_α_eV_Å": 0}, "structure": {"cell": {"a": 5.446, "b": 5.612, "c": 9.506, "beta": 124.83}, "sites": [["Bi", "4e", 0.2433, 0.0428, 0.7508], ["Sc", "2a", 0, 0, 0], ["Al", "2d", 0.5, 0, 0.5], ["O", "4e", 0.1676, 0.1923, 0.4555], ["O", "4e", 0.2693, 0.7126, 0.456], ["O", "4e", 0.3513, 0.0238, 0.2615]], "relaxed_in": "r²SCAN", "starting_structure": "a calculated one from the Alexandria database"}, "ground_state": {"method": "r²SCAN", "program": "dft", "energy_above_hull_meV_per_atom": 65, "magnetic_order": "none"}, "notes_on_the_results": {"notes": ["Without the coupling, neither edge is a threefold level that lies clear of the other bands, so no split-off energy is given.", "The remaining notes are on the crystal's structure and ground state.", "Without spin–orbit coupling, a wide gap in r²SCAN of an oxide of Bi is typically within about 10% of the measured edge of absorption."]}, "run_times": {"this_property": ["r²SCAN+SOC single point with band energies (20 atoms, 36 k-points, with a search for the band edges over many further k-points): 16 s on 16 vCPUs (AMD EPYC)."]}}